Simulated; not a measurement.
{"formula": "Sc3HfZr4", "space_group": "Pmm2", "property": "Bader charges", "method": {"name": "r²SCAN, with Bader's analysis of the density", "program": "our DFT code", "known_error": "In our tests on over 100 crystals, our DFT code's and VASP's mean charges of an element differed by 0.01 e in the median, and by about 0.3 e at most, in perchlorates, where our DFT code's match a calculation with all the electrons."}, "notes": ["Sites are numbered by element in the order of the structure's list, and are given only where an element's atoms differ by 0.05 e or more.", "A Bader charge is not an oxidation state: in a salt it's usually smaller, and in an alloy it also counts how the atoms share the space.", "Our own script averages the atoms' charges, and gives any maximum of the density on a bond between two like atoms of a non-metal or metalloid to those atoms.", "Electrons between the atoms, as in an electride, count as an atom's unless the density has a maximum there.", "The values leave out spin–orbit coupling."], "values": {"mean_charges_e": {"Sc": 0.93, "Hf": -1.4, "Zr": -0.35}, "charges_of_unlike_sites_e": {"Sc1": 0.9, "Sc2": 0.9, "Sc3": 1.0, "Zr1": 0.31, "Zr2": -0.13, "Zr3": -1.14, "Zr4": -0.44}, "mean_basin_volumes_Å3": {"Sc": 15.2, "Hf": 31.5, "Zr": 27.5}}, "structure": {"cell": {"a": 3.196, "b": 4.973, "c": 11.786}, "sites": [["Sc", "1a", 0, 0, 0], ["Sc", "1b", 0, 0.5, 0.1308], ["Sc", "1c", 0.5, 0, 0.5018], ["Hf", "1d", 0.5, 0.5, 0.6306], ["Zr", "1a", 0, 0, 0.7415], ["Zr", "1b", 0, 0.5, 0.3915], ["Zr", "1c", 0.5, 0, 0.2426], ["Zr", "1d", 0.5, 0.5, 0.8825]], "relaxed_in": "r²SCAN", "starting_structure": "a calculated one from the Alexandria database"}, "ground_state": {"method": "r²SCAN", "program": "our DFT code", "energy_above_hull_meV_per_atom": 75, "magnetic_order": "none"}, "run_times": {"this_property": ["Our DFT code, r²SCAN single point with Bader charges (8 atoms, 462 k-points): 2.4 min on 4 vCPUs (Intel Xeon)."]}}